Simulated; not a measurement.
{"formula": "CrIrPd2", "space_group": "P4/mmm", "property": "Bader charges", "method": {"name": "r²SCAN, with Bader's analysis of the density", "program": "our DFT code", "known_error": "In our tests on over 100 crystals, our DFT code's and VASP's mean charges of an element differed by 0.01 e in the median, and by about 0.3 e at most, in perchlorates, where our DFT code's match a calculation with all the electrons."}, "notes": ["A Bader charge is not an oxidation state: in a salt it's usually smaller, and in an alloy it also counts how the atoms share the space.", "Our own script averages the atoms' charges, and gives any maximum of the density on a bond between two like atoms of a non-metal or metalloid to those atoms.", "Electrons between the atoms, as in an electride, count as an atom's unless the density has a maximum there.", "The values leave out spin–orbit coupling.", "The remaining notes are on the crystal's structure and ground state.", "r²SCAN puts the magnetic metals Cr, Fe and Co too low in energy beside many of their compounds, so one that has been made can seem unstable, most of all where that element is among its competing phases.", "r²SCAN can give a metal moments that are too large, or that the real one lacks, and can choose the wrong order."], "values": {"mean_charges_e": {"Cr": 1.08, "Ir": -0.56, "Pd": -0.26}, "mean_basin_volumes_Å3": {"Cr": 9.9, "Ir": 17.7, "Pd": 15.0}}, "structure": {"cell": {"a": 3.848, "c": 3.887}, "sites": [["Cr", "1a", 0, 0, 0], ["Ir", "1c", 0.5, 0.5, 0], ["Pd", "2e", 0, 0.5, 0.5]], "relaxed_in": "r²SCAN", "starting_structure": "a guess, made by putting other elements into a known structure and scaling its cell"}, "ground_state": {"method": "r²SCAN", "program": "our DFT code", "energy_above_hull_meV_per_atom": 152, "magnetic_order": "antiferromagnetic"}, "run_times": {"this_property": ["Our DFT code, r²SCAN single point with Bader charges (8 atoms, 9×9×9 k-mesh, spin-polarised): 25 s on 4 vCPUs (AMD EPYC)."]}}